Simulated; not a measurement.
{"formula": "La4Ru2In5", "space_group": "P2/m", "property": "relaxed structure and formation energy", "method": {"name": "r²SCAN", "program": "dft", "known_error": "On alloys and other crystals with few anions or none in our tests, it missed measured formation enthalpies by 0.05 eV per atom and volumes by 1.5% on average. Its competing phases and elements may have used any of our builds. Put on one zero, their energies agreed within 0.13 meV per atom in nine of ten, but about one magnetic run in fifty ended in another state."}, "notes": ["The hull is built from a list of measured and predicted phases of these elements, in the same method. Most of those were relaxed by a learned potential and then loosely by DFT, which in a few left the potential's cell as it was.", "In our tests the cohesive energies of 22 transition metals missed by 0.4 eV per atom on average, and a compound carries its elements' errors in proportion.", "The states at the Fermi level are averaged over about 0.1 eV.", "A label such as La1 counts that element's sites, in the structure's order.", "The formation energy is relative to double hcp La, hcp Ru and tetragonal In.", "Our list of phases has no other structure of this formula, so none was compared."], "structure": {"cell": {"a": 7.89, "b": 3.904, "c": 9.76, "beta": 93.24}, "sites": [["La", "2m", 0.2875, 0, 0.5525], ["La", "2m", 0.3311, 0, 0.156], ["Ru", "2n", 0.4172, 0.5, 0.3483], ["In", "1b", 0, 0.5, 0], ["In", "2n", 0.0485, 0.5, 0.3243], ["In", "2n", 0.3137, 0.5, 0.8413]], "relaxed_in": "r²SCAN", "before_relaxation": {"source": "a calculated one from the Alexandria database", "space_group": "P2/m", "cell": {"a": 7.91, "b": 3.915, "c": 9.775, "beta": 93.32}, "sites": [["La", "2m", 0.2868, 0, 0.5555], ["La", "2m", 0.3261, 0, 0.1572], ["Ru", "2n", 0.4187, 0.5, 0.3533], ["In", "1b", 0, 0.5, 0], ["In", "2n", 0.0481, 0.5, 0.3277], ["In", "2n", 0.3217, 0.5, 0.8467]]}}, "values": {"formation_energy_eV_per_atom": -0.468, "energy_above_hull_meV_per_atom": 114, "cohesive_energy_eV_per_atom": 4.13, "band_gap_eV": 0.0, "states_at_fermi_level_per_eV_per_atom": 0.67, "unenhanced_sommerfeld_coefficient_mJ_per_K2_per_mol_of_atoms": 1.57, "density_g_per_cm3": 7.37, "volume_Å3_per_atom": 27.28, "magnetic_order": "none", "dimensions_of_bonding": 3, "is_polar": false, "nearest_neighbours_Å": {"La–Ru": 2.77, "Ru–In": 2.89, "In–In": 2.99}, "neighbours": {"La1": "4 Ru (2 at 3.01 and 2 at 3.15 Å), 6 In (2 at 3.43, 2 at 3.44 and 2 at 3.56 Å) and 4 La (1 at 3.56 and 3 at 3.90 Å)", "La2": "2 Ru at 2.77 Å (90° apart), 8 In at 3.41 to 3.64 Å and 3 La at 3.90 Å", "Ru": "6 La (2 at 2.77, 2 at 3.01 and 2 at 3.15 Å), 2 In at 2.89 and 2.90 Å and 1 Ru at 3.17 Å", "In1": "4 In (2 at 2.99 and 2 at 3.17 Å) and 4 La at 3.54 Å", "In2": "1 Ru at 2.90 Å, 3 In (1 at 3.17, 1 at 3.20 and 1 at 3.56 Å) and 6 La (2 at 3.44, 2 at 3.45 and 2 at 3.56 Å)", "In3": "1 Ru at 2.89 Å, 2 In at 2.99 and 3.20 Å and 6 La (2 at 3.41, 2 at 3.43 and 2 at 3.64 Å)"}, "lowest_mixture_of_other_formulas": [{"formula": "La3Ru2In3", "space_group": "C2/m", "share_of_atoms": 0.636, "formation_energy_eV_per_atom": -0.547, "structure_is_by_analogy": true}, {"formula": "La3In5", "space_group": "Cmcm", "share_of_atoms": 0.273, "formation_energy_eV_per_atom": -0.686, "structure_is_by_analogy": true}, {"formula": "LaRuIn2", "space_group": "Cmcm", "share_of_atoms": 0.091, "formation_energy_eV_per_atom": -0.518, "structure_is_from": "OQMD"}], "energy_above_that_mixture_meV_per_atom": 114}, "notes_on_the_results": {"notes": ["DFT reaches this structure both by itself and after a learned potential has taken the relaxation's first steps. No distortion of lower symmetry was looked for, except any that an order of spins or orbitals brings, so the crystal may be unstable against one.", "No lower state came from starting with parallel or opposed spins."]}, "run_times": {"relaxation_and_ground_state": ["The learned potential PET-MAD, first guess at the structure, which DFT may not use (11 atoms): 11 s on 4 vCPUs (Intel Xeon).", "r²SCAN single point, 6 runs (11 atoms): from 13 s (120 k-points, light settings) to 44 s (36 k-points, spin-polarised) on 4 vCPUs, summing to 2.2 min.", "r²SCAN single point, 9 runs: from 13 s to 30 s (both of those: 11 atoms, 120 k-points, spin-polarised, light settings) on 16 vCPUs, summing to 2.8 min.", "r²SCAN relaxation, 2 runs (11 atoms): 8 s (60 k-points, 5 steps) and 15 s (120 k-points, 6 steps) on 16 vCPUs (AMD EPYC).", "r²SCAN single point with band energies (11 atoms, 150 k-points, bands at 226 k-points): 19 s on 16 vCPUs (AMD EPYC).", "Together these used 65 vCPU-minutes."]}}